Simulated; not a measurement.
{"material": "PtGe₂ on BP(001)", "family": "semiconductors under one contact", "design": {"semiconductor": "BP", "face": "(001)", "contact": "PtGe2"}, "name": "PtGe₂ on BP(001)", "semiconductor": "BP", "semiconductor_face": "(001)", "contact": "PtGe2", "contact_structure": "CaCl₂ type", "contact_space_group": "Pnnm", "spin": "none, so any magnetic order is left out", "terminating_element": null, "segregated_element": null, "method": "Periodic cells of alternating semiconductor and contact, each with two interfaces and its own orientation of the contact, which takes the strain. The learned potential PET-MAD chose each cell's endings and arrangement. Our DFT code then relaxed all but the semiconductor's middle in r²SCAN (PAW, 480 eV). A barrier joins r²SCAN's Fermi level to the bulk's HSE06 band edges through the electrostatic potential in that middle, with spin–orbit coupling in the valence edge. It and the interface energy are means of the cell's two interfaces. The interface energy is against the bulk semiconductor and the strained contact, whose strain energy is the learned potential's, at the chemical potentials given, which are in the middle of any range that is left free, and against the pure element for any added atoms. That with no reservoir has each cell at the potentials that favour it least, of those that the two crystals allow. A relaxation has settled once its forces are under 0.12 eV/Å and the next step promises under 0.03 eV, or once they are under 0.35 eV/Å and two steps have gained under 0.03 eV.", "check_against_measurements": {"summary": "The calculated electron barriers were compared with 84 published values, for cleanly laid metals and a few silicides on 16 semiconductors, and their difference between two semiconductors under one contact was 0.42 eV off (root mean square), or 0.38 eV without two partly finished cases. Diamond, SiC, GaN and ZnO were then set aside, as their barriers had been 0.6 to 1.2 eV off in separate checks of changing the contact, and on the other eleven it was 0.30 eV off, against 0.58 eV for predicting none, with barriers that were 0.16 eV too low on average, and nearly 0.4 eV on ZnS, ZnTe and CdTe. The difference between two contacts on one III–V crystal was worse than predicting none, and so was that between two nitrides or other such compounds on Si or Ge. On Ge, counting a later comparison, six of the seven contacts that were calculated under 0.35 eV measure 0.49 to 0.60. The ordered alloys, InAs, GaSb, AlSb, AlP, BP, BAs, BeTe, CdSe, the polar faces of CdS, compound contacts on any of these but Si and Ge, hole barriers, interface energies and the effect of changing the face are unchecked.", "properties": {"electron barrier": {"bar": "missed, with an error in a change of 0.42 eV, against a bar of 0.40 and 1.50 for predicting no change, once two partly finished cases are counted", "least_change_taken_as_resolved": "0.45 eV"}}, "failed": {"a barrier's change between two contacts on one III–V crystal": "an error in a change of 0.22 eV, against a bar of 0.40 and 0.17 for predicting no change", "a barrier's change between two nitrides or other such compounds on Si or Ge": "an error in a change of 0.36 eV, against a bar of 0.40 and 0.26 for predicting no change"}}, "notes": ["with one cell, the barrier is that of the arrangement found, and another search could give a different one", "every interface is clean and at 0 K; the search lets the outer 3 to 4 Å of each crystal mix, which for a reactive metal can take up most or all of the contact, as that may be only 11 Å thick", "the search is short and can miss the lowest arrangement, and the barriers have no image lowering or band bending", "the k-mesh is shifted to leave out the zone's centre, so states at a band's very edge aren't sampled; a negative barrier means that the Fermi level lies in the band, and its size is rough", "VASP supplied the band edges' small steps from the k-mesh to the true extrema, and the spin–orbit shift"], "caution": "Some of these results are doubtful; see the notes after them.", "electron_barrier_eV": 1.27, "hole_barrier_eV": 0.67, "hse06_band_gap_eV": 1.95, "interface_energy_J_per_m2": 1.08, "interface_energy_with_no_reservoir_J_per_m2": 1.78, "values_are": "means over the cells", "cells_without_a_result": 0, "barrier_standard_error_eV": 0.14, "barrier_standard_error_is": "from the 0.14 eV by which such a contact's cells usually scatter", "chemical_potentials_against_the_elements_eV": {"B": -0.48, "P": -0.48, "Pt": -0.49, "Ge": -0.24}, "cells": [{"contact_face": "(100)", "contact_strains_percent": [4.3, -6.7], "area_angstrom2": 71.9, "formula": "B70Ge38P77Pt25", "electron_barrier_eV": 1.27, "hole_barrier_eV": 0.67, "interface_energy_J_per_m2": 1.08, "k_mesh": [4, 4, 1], "largest_force_eV_per_angstrom": 0.058, "relaxation_settled": true, "thickest_mixed_layer_angstrom": 0.0, "contact_atoms": 63, "contact_atoms_over_3.6_angstrom_from_the_semiconductors": 45, "structure_from_the_learned_potential": {"lattice_angstrom": [[3.205, 6.409, 0.0], [-9.614, 3.205, 0.0], [4.915, -1.286, 40.271]], "species": ["Pt", "Pt", "Pt", "Pt", "Ge", "Ge", "Ge", "Ge", "Ge", "Ge", "Ge", "Pt", "Pt", "Pt", "Pt", "Pt", "P", "P", "P", "P", "P", "P", "P", "B", "B", "B", "B", "B", "B", "B", "P", "P", "P", "P", "P", "P", "P", "B", "B", "B", "B", "B", "B", "B", "P", "P", "P", "P", "P", "P", "P", "B", "B", "B", "B", "B", "B", "B", "P", "P", "P", "P", "P", "P", "P", "B", "B", "B", "B", "B", "B", "B", "P", "P", "P", "P", "P", "P", "P", "B", "B", "B", "B", "B", "B", "B", "P", "P", "P", "P", "P", "P", "P", "B", "B", "B", "B", "B", "B", "B", "P", "P", "P", "P", "P", "P", "P", "B", "B", "B", "B", "B", "B", "B", "P", "P", "P", "P", "P", "P", "P", "B", "B", "B", "B", "B", "B", "B", "P", "P", "P", "P", "P", "P", "P", "B", "B", "B", "B", "B", "B", "B", "P", "P", "P", "P", "P", "P", "P", "B", "B", "B", "B", "B", "B", "B", "P", "P", "P", "P", "P", "P", "P", "Pt", "Pt", "Ge", "Pt", "Pt", "Ge", "Ge", "Ge", "Ge", "Ge", "Ge", "Pt", "Pt", "Pt", "Pt", "Ge", "Ge", "Ge", "Ge", "Ge", "Ge", "Ge", "Ge", "Pt", "Pt", "Pt", "Pt", "Ge", "Ge", "Ge", "Ge", "Ge", "Ge", "Ge", "Ge", "Pt", "Pt", "Pt", "Pt", "Ge", "Ge", "Ge", "Ge", "Ge", "Ge", "Ge", "Ge"], "cartesian_positions_angstrom": [[-7.65, 2.629, -17.253], [-2.935, 6.617, -17.135], [0.377, 1.805, -17.097], [-1.202, 4.185, -17.042], [1.773, 6.712, -16.302], [-4.882, 5.244, -16.131], [-3.004, 2.818, -16.006], [-6.313, 7.811, -15.942], [-7.633, 4.31, -15.239], [-1.932, 7.22, -14.942], [-0.34, 4.904, -14.737], [-2.915, 4.962, -14.703], [-4.009, 8.3, -14.619], [0.371, 7.332, -14.4], [-6.252, 6.032, -14.173], [-0.093, 0.25, -14.104], [-6.406, 7.962, -12.621], [-3.172, 4.323, -12.504], [0.005, 4.195, -12.476], [-6.466, 2.22, -12.47], [-3.167, 2.033, -12.406], [0.005, 1.856, -12.389], [-6.391, 4.532, -12.353], [1.619, 4.719, -11.442], [-4.819, 1.719, -11.402], [-1.591, 4.668, -11.382], [-4.841, 8.106, -11.391], [-4.759, 4.743, -11.331], [-1.602, 1.677, -11.275], [-8.008, 4.812, -11.268], [-1.601, 6.404, -10.366], [-4.758, 6.433, -10.304], [1.57, 6.381, -10.302], [-7.957, 6.412, -10.18], [-8.08, 3.212, -10.162], [-4.803, 3.211, -10.122], [-1.586, 3.202, -10.091], [-0.018, 6.404, -9.148], [-3.178, 6.412, -9.145], [-6.354, 6.419, -9.092], [3.149, 6.4, -9.074], [-6.436, 3.209, -9.049], [0.038, 3.212, -9.032], [-3.203, 3.202, -9.004], [-3.199, 7.996, -7.956], [0.004, 4.828, -7.946], [-3.207, 1.574, -7.941], [-6.405, 8.009, -7.942], [-3.201, 4.832, -7.941], [-6.402, 4.82, -7.939], [-0.008, 1.593, -7.93], [-4.8, 8.008, -6.811], [-1.603, 8.0, -6.808], [1.605, 4.812, -6.807], [-1.599, 4.82, -6.807], [-8.009, 4.807, -6.805], [-4.803, 4.818, -6.803], [-1.607, 1.594, -6.799], [-1.607, 3.207, -5.677], [-1.603, 6.41, -5.663], [-8.019, 6.411, -5.673], [1.609, 6.407, -5.664], [-4.801, 3.204, -5.679], [-4.81, 6.413, -5.667], [-8.001, 3.203, -5.674], [0.007, -0.0, -4.534], [-0.004, 3.205, -4.536], [-6.403, 3.204, -4.537], [-6.413, 6.411, -4.535], [0.002, 6.409, -4.532], [-3.204, 3.206, -4.536], [-3.206, 6.41, -4.532], [0.0, 1.602, -3.399], [0.0, 4.807, -3.399], [-6.409, 4.807, -3.399], [-6.409, 8.012, -3.399], [-3.205, 1.602, -3.399], [-3.205, 4.807, -3.399], [-3.205, 8.012, -3.399], [-4.807, 8.012, -2.266], [-8.012, 4.807, -2.266], [-4.807, 1.602, -2.266], [-4.807, 4.807, -2.266], [1.602, 4.807, -2.266], [-1.602, 1.602, -2.266], [-1.602, 4.807, -2.266], [-8.012, 3.205, -1.133], [-8.012, 6.409, -1.133], [-4.807, 3.205, -1.133], [-4.807, 6.409, -1.133], [1.602, 6.409, -1.133], [-1.602, 3.205, -1.133], [-1.602, 6.409, -1.133], [-3.205, 6.409, 0.0], [-6.409, 3.205, 0.0], [0.0, 6.409, 0.0], [-3.205, 3.205, 0.0], [-6.409, 6.409, 0.0], [-9.614, 3.205, 0.0], [0.0, 3.205, 0.0], [-3.205, 8.012, 1.133], [-6.409, 4.807, 1.133], [-3.205, 1.602, 1.133], [-3.205, 4.807, 1.133], [-6.409, 8.012, 1.133], [0.0, 1.602, 1.133], [0.0, 4.807, 1.133], [-1.602, 4.807, 2.266], [-4.807, 1.602, 2.266], [1.602, 4.807, 2.266], [-1.602, 1.602, 2.266], [-4.807, 4.807, 2.266], [-4.807, 8.012, 2.266], [-8.012, 4.807, 2.266], [-1.602, 6.409, 3.399], [-4.807, 3.205, 3.399], [1.602, 6.409, 3.399], [-1.602, 3.205, 3.399], [-4.807, 6.409, 3.399], [-8.012, 3.205, 3.399], [1.602, 3.205, 3.399], [-0.009, 3.215, 4.522], [-0.002, 6.42, 4.541], [-6.399, 6.4, 4.523], [-9.614, 3.203, 4.531], [-3.205, 3.208, 4.54], [-3.205, 6.406, 4.546], [-6.408, 3.193, 4.54], [-0.016, 4.812, 5.664], [-3.217, 1.616, 5.69], [-6.407, 7.992, 5.653], [0.001, 1.619, 5.646], [-3.206, 4.803, 5.685], [-3.2, 8.003, 5.695], [-6.391, 4.799, 5.661], [-8.001, 4.829, 6.755], [1.596, 4.771, 6.762], [-1.592, 1.628, 6.788], [-4.819, 7.987, 6.808], [-1.611, 4.854, 6.826], [-4.802, 4.755, 6.829], [-4.81, 1.617, 6.87], [1.607, 6.375, 7.835], [-8.019, 3.246, 7.854], [-1.595, 3.259, 7.932], [-4.822, 6.337, 7.942], [-8.006, 6.391, 7.949], [-1.61, 6.448, 8.035], [-4.826, 3.19, 8.071], [3.199, 6.41, 8.922], [0.097, 6.421, 9.048], [-0.004, 3.228, 9.082], [-6.409, 6.331, 9.102], [-6.547, 3.224, 9.13], [-3.281, 6.412, 9.164], [-3.122, 3.235, 9.168], [-6.048, 8.02, 10.014], [-0.373, 1.564, 10.068], [-2.735, 1.576, 10.185], [-3.796, 8.034, 10.201], [0.273, 4.846, 10.205], [-3.195, 4.854, 10.349], [-6.655, 4.752, 10.385], [2.145, 5.056, 11.776], [-4.85, 4.132, 11.759], [-1.351, 5.406, 11.792], [-8.924, 4.425, 11.997], [-3.82, 1.321, 12.21], [-6.248, 2.214, 12.454], [0.644, 3.531, 12.802], [-1.494, 0.643, 13.263], [-3.188, 3.328, 13.511], [-6.096, 7.754, 13.651], [-4.708, 5.728, 13.565], [-1.213, 4.548, 14.236], [-2.716, 7.018, 14.447], [-7.626, 2.939, 14.474], [0.38, 2.043, 14.699], [-4.215, 2.137, 15.427], [-5.83, 4.479, 15.406], [-7.464, 6.827, 15.528], [0.61, 6.064, 15.352], [-4.165, 7.648, 16.402], [-8.996, 3.568, 16.495], [-1.066, 2.941, 16.409], [-2.56, 5.242, 16.327], [-4.387, 3.808, 17.402], [-5.961, 6.183, 17.421], [1.998, 5.351, 17.412], [-2.785, 1.369, 17.328], [-6.145, 2.29, 18.34], [-7.727, 4.66, 18.35], [0.231, 3.861, 18.337], [-1.344, 6.27, 18.287], [-4.534, 5.481, 19.368], [-6.169, 7.881, 19.374], [-1.346, 0.687, 19.308], [-2.937, 3.081, 19.298], [-2.761, 6.985, 20.266], [-7.597, 2.975, 20.325], [0.446, 2.164, 20.283], [-1.193, 4.583, 20.266], [-4.184, 2.07, 21.187], [-5.785, 4.448, 21.288], [-7.382, 6.817, 21.306], [0.61, 6.031, 21.19], [-4.257, 7.641, 22.172], [-9.048, 3.731, 22.327], [-1.025, 2.885, 22.176], [-2.585, 5.344, 22.304]]}, "structure_relaxed_in_r2scan": {"lattice_angstrom": [[3.205, 6.409, 0.0], [-9.614, 3.205, 0.0], [4.932, -1.321, 40.287]], "species": ["Pt", "Pt", "Pt", "Pt", "Ge", "Ge", "Ge", "Ge", "Ge", "Ge", "Ge", "Pt", "Pt", "Pt", "Pt", "Pt", "P", "P", "P", "P", "P", "P", "P", "B", "B", "B", "B", "B", "B", "B", "P", "P", "P", "P", "P", "P", "P", "B", "B", "B", "B", "B", "B", "B", "P", "P", "P", "P", "P", "P", "P", "B", "B", "B", "B", "B", "B", "B", "P", "P", "P", "P", "P", "P", "P", "B", "B", "B", "B", "B", "B", "B", "P", "P", "P", "P", "P", "P", "P", "B", "B", "B", "B", "B", "B", "B", "P", "P", "P", "P", "P", "P", "P", "B", "B", "B", "B", "B", "B", "B", "P", "P", "P", "P", "P", "P", "P", "B", "B", "B", "B", "B", "B", "B", "P", "P", "P", "P", "P", "P", "P", "B", "B", "B", "B", "B", "B", "B", "P", "P", "P", "P", "P", "P", "P", "B", "B", "B", "B", "B", "B", "B", "P", "P", "P", "P", "P", "P", "P", "B", "B", "B", "B", "B", "B", "B", "P", "P", "P", "P", "P", "P", "P", "Pt", "Pt", "Ge", "Pt", "Pt", "Ge", "Ge", "Ge", "Ge", "Ge", "Ge", "Pt", "Pt", "Pt", "Pt", "Ge", "Ge", "Ge", "Ge", "Ge", "Ge", "Ge", "Ge", "Pt", "Pt", "Pt", "Pt", "Ge", "Ge", "Ge", "Ge", "Ge", "Ge", "Ge", "Ge", "Pt", "Pt", "Pt", "Pt", "Ge", "Ge", "Ge", "Ge", "Ge", "Ge", "Ge", "Ge"], "cartesian_positions_angstrom": [[-7.649, 2.639, -17.241], [-2.94, 6.6, -17.148], [0.392, 1.86, -17.075], [-1.209, 4.232, -17.058], [1.787, 6.751, -16.303], [-4.881, 5.205, -16.149], [-3.085, 2.898, -16.097], [-6.269, 7.817, -15.901], [-7.63, 4.349, -15.244], [-1.95, 7.231, -14.97], [-0.39, 4.969, -14.748], [-2.937, 4.983, -14.662], [-3.986, 8.377, -14.612], [0.358, 7.422, -14.458], [-6.232, 6.021, -14.164], [-0.103, 0.256, -14.128], [-6.393, 7.962, -12.627], [-3.18, 4.331, -12.464], [-0.004, 4.198, -12.477], [-6.468, 2.198, -12.443], [-3.178, 2.026, -12.398], [-0.001, 1.839, -12.382], [-6.392, 4.525, -12.335], [1.621, 4.718, -11.454], [-4.824, 1.712, -11.39], [-1.585, 4.67, -11.369], [-4.841, 8.094, -11.383], [-4.762, 4.746, -11.311], [-1.608, 1.665, -11.276], [-8.011, 4.802, -11.266], [-1.604, 6.402, -10.346], [-4.767, 6.427, -10.283], [1.572, 6.377, -10.296], [-7.959, 6.404, -10.182], [-8.079, 3.209, -10.157], [-4.805, 3.207, -10.117], [-1.585, 3.193, -10.091], [-0.019, 6.401, -9.144], [-3.18, 6.408, -9.134], [-6.36, 6.412, -9.084], [3.149, 6.398, -9.071], [-6.436, 3.207, -9.043], [0.037, 3.208, -9.031], [-3.202, 3.197, -9.003], [-3.201, 7.997, -7.95], [0.002, 4.824, -7.945], [-3.204, 1.572, -7.939], [-6.408, 8.007, -7.939], [-3.201, 4.826, -7.938], [-6.405, 4.814, -7.932], [-0.007, 1.592, -7.927], [-4.803, 8.004, -6.808], [-1.602, 7.997, -6.808], [1.603, 4.811, -6.805], [-1.6, 4.817, -6.804], [-8.011, 4.804, -6.8], [-4.803, 4.815, -6.801], [-1.606, 1.595, -6.796], [-1.608, 3.207, -5.671], [-1.602, 6.409, -5.662], [-8.02, 6.411, -5.67], [1.611, 6.406, -5.664], [-4.802, 3.201, -5.677], [-4.812, 6.41, -5.665], [-8.001, 3.2, -5.671], [0.007, -0.002, -4.533], [-0.004, 3.204, -4.535], [-6.403, 3.203, -4.536], [-6.414, 6.41, -4.534], [0.004, 6.408, -4.532], [-3.206, 3.205, -4.535], [-3.206, 6.409, -4.532], [0.0, 1.602, -3.399], [0.0, 4.807, -3.399], [-6.409, 4.807, -3.399], [-6.409, 8.012, -3.399], [-3.205, 1.602, -3.399], [-3.205, 4.807, -3.399], [-3.205, 8.012, -3.399], [-4.807, 8.012, -2.266], [-8.012, 4.807, -2.266], [-4.807, 1.602, -2.266], [-4.807, 4.807, -2.266], [1.602, 4.807, -2.266], [-1.602, 1.602, -2.266], [-1.602, 4.807, -2.266], [-8.012, 3.205, -1.133], [-8.012, 6.409, -1.133], [-4.807, 3.205, -1.133], [-4.807, 6.409, -1.133], [1.602, 6.409, -1.133], [-1.602, 3.205, -1.133], [-1.602, 6.409, -1.133], [-3.205, 6.409, 0.0], [-6.409, 3.205, 0.0], [0.0, 6.409, 0.0], [-3.205, 3.205, 0.0], [-6.409, 6.409, 0.0], [-9.614, 3.205, 0.0], [0.0, 3.205, 0.0], [-3.205, 8.012, 1.133], [-6.409, 4.807, 1.133], [-3.205, 1.602, 1.133], [-3.205, 4.807, 1.133], [-6.409, 8.012, 1.133], [0.0, 1.602, 1.133], [0.0, 4.807, 1.133], [-1.602, 4.807, 2.266], [-4.807, 1.602, 2.266], [1.602, 4.807, 2.266], [-1.602, 1.602, 2.266], [-4.807, 4.807, 2.266], [-4.807, 8.012, 2.266], [-8.012, 4.807, 2.266], [-1.602, 6.409, 3.399], [-4.807, 3.205, 3.399], [1.602, 6.409, 3.399], [-1.602, 3.205, 3.399], [-4.807, 6.409, 3.399], [-8.012, 3.205, 3.399], [1.602, 3.205, 3.399], [-0.011, 3.216, 4.524], [-0.005, 6.421, 4.542], [-6.4, 6.401, 4.522], [-9.616, 3.205, 4.531], [-3.205, 3.209, 4.54], [-3.206, 6.409, 4.546], [-6.41, 3.196, 4.538], [-0.018, 4.814, 5.666], [-3.217, 1.618, 5.69], [-6.413, 7.995, 5.65], [-0.004, 1.622, 5.647], [-3.207, 4.804, 5.684], [-3.204, 8.007, 5.696], [-6.394, 4.802, 5.658], [-8.004, 4.835, 6.75], [1.593, 4.779, 6.764], [-1.601, 1.63, 6.791], [-4.827, 7.988, 6.799], [-1.615, 4.855, 6.829], [-4.802, 4.76, 6.823], [-4.814, 1.618, 6.87], [1.605, 6.383, 7.841], [-8.026, 3.249, 7.841], [-1.604, 3.261, 7.934], [-4.828, 6.34, 7.932], [-8.012, 6.399, 7.942], [-1.611, 6.446, 8.033], [-4.825, 3.198, 8.064], [3.201, 6.423, 8.916], [0.089, 6.418, 9.061], [-0.017, 3.227, 9.07], [-6.413, 6.341, 9.091], [-6.545, 3.23, 9.11], [-3.284, 6.411, 9.161], [-3.138, 3.236, 9.184], [-6.046, 8.036, 9.988], [-0.333, 1.573, 10.063], [-2.745, 1.578, 10.197], [-3.791, 8.042, 10.173], [0.235, 4.832, 10.201], [-3.219, 4.865, 10.36], [-6.655, 4.765, 10.34], [2.116, 4.945, 11.714], [-4.904, 4.179, 11.763], [-1.378, 5.433, 11.82], [-8.763, 4.564, 11.955], [-3.764, 1.337, 12.237], [-6.216, 2.15, 12.421], [0.609, 3.61, 12.911], [-1.418, 0.587, 13.174], [-3.219, 3.378, 13.548], [-6.073, 7.785, 13.605], [-4.685, 5.771, 13.6], [-1.227, 4.589, 14.272], [-2.709, 6.988, 14.484], [-7.547, 2.892, 14.454], [0.474, 2.012, 14.696], [-4.212, 2.101, 15.44], [-5.767, 4.422, 15.383], [-7.407, 6.831, 15.525], [0.668, 6.055, 15.321], [-4.159, 7.641, 16.427], [-8.942, 3.557, 16.501], [-1.026, 2.876, 16.383], [-2.54, 5.232, 16.369], [-4.378, 3.821, 17.412], [-5.964, 6.185, 17.44], [2.039, 5.345, 17.432], [-2.762, 1.338, 17.299], [-6.126, 2.293, 18.347], [-7.713, 4.654, 18.363], [0.231, 3.855, 18.305], [-1.315, 6.254, 18.284], [-4.517, 5.475, 19.372], [-6.155, 7.882, 19.396], [-1.338, 0.688, 19.296], [-2.941, 3.076, 19.3], [-2.728, 6.973, 20.261], [-7.562, 2.952, 20.332], [0.454, 2.144, 20.264], [-1.171, 4.569, 20.244], [-4.154, 2.059, 21.215], [-5.751, 4.429, 21.299], [-7.386, 6.785, 21.298], [0.627, 6.034, 21.182], [-4.214, 7.616, 22.18], [-9.054, 3.691, 22.288], [-1.038, 2.862, 22.154], [-2.532, 5.327, 22.314]]}}], "notes_on_the_results": {"notes": ["in cell 1 the two interfaces together are rich in the semiconductor's anions, as the search could choose among a face's endings and add atoms; a real contact with fewer to draw on could have another barrier", "the search could add or remove atoms at the chemical potentials given, as if from a reservoir, and the interface energy includes what that gained; had the two crystals been their only source, with pure elements left over, the same cells would give 1.78 J/m², or less if those elements reacted in turn"]}, "run_times": ["structure search with the learned potential PET-MAD (210 atoms): 1,214 s on 16 vCPUs (AMD EPYC).", "r²SCAN relaxation in our DFT code (210 atoms): 201 s on 16 vCPUs (AMD EPYC).", "r²SCAN single point in our DFT code (210 atoms): 1,601 s on 16 vCPUs (AMD EPYC)."]}